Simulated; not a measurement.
{"formula": "LaCo8P5", "space_group": "Pmmn", "property": "plasma frequency and Fermi velocity", "method": {"name": "r²SCAN", "program": "The DFT code and BoltzTraP2 26.3.1", "known_error": "In our tests on 28 metals, its plasma frequencies missed the measured ones by 13% in the median and were mostly too high, most of all in the magnets Fe and FeSn, at 1.7 and 2.6 times the measured."}, "notes": ["BoltzTraP2 interpolated the bands from 390 irreducible k-points. The sums over the Fermi surface are at 300 K, without spin–orbit coupling. The plasma frequency is Drude's, unscreened. All electrons are taken to have one mean free path λ, which isn't calculated. Correlations that make electrons heavier are left out.", "These are the figures of the magnetic order that is given, and can change much with that order.", "The remaining notes are on the crystal's structure and ground state.", "r²SCAN puts the magnetic metals Cr, Fe and Co too low in energy beside many of their compounds, so one that has been made can seem unstable, most of all where that element is among its competing phases.", "r²SCAN can give a metal moments that are too large, or that the real one lacks, and can choose the wrong order."], "values": {"plasma_frequency_eV": 1.39, "rms_fermi_velocity_1e5_m_per_s": 1.52, "resistivity_times_mean_free_path_1e-16_ohm_m2": 43.4, "lowest_plasma_frequency_eV": 0.38, "highest_plasma_frequency_eV": 2.05, "resistivity_times_mean_free_path_along_best_axis_1e-16_ohm_m2": 21.1, "resistivity_times_mean_free_path_along_worst_axis_1e-16_ohm_m2": 431}, "structure": {"origin_choice": 2, "cell": {"a": 3.585, "b": 10.375, "c": 9.219}, "sites": [["La", "2a", 0.25, 0.25, 0.1756], ["Co", "2a", 0.25, 0.25, 0.8437], ["Co", "2b", 0.25, 0.75, 0.5438], ["Co", "4e", 0.25, 0.0064, 0.8901], ["Co", "4e", 0.25, 0.0817, 0.4812], ["Co", "4e", 0.25, 0.6048, 0.3029], ["P", "2a", 0.25, 0.25, 0.6107], ["P", "4e", 0.25, 0.5592, 0.6607], ["P", "4e", 0.25, 0.6306, 0.0672]], "relaxed_in": "r²SCAN", "starting_structure": "a measured one from the Crystallography Open Database"}, "ground_state": {"method": "r²SCAN", "program": "dft", "energy_above_hull_meV_per_atom": 13, "magnetic_order": "antiferromagnetic"}, "notes_on_the_results": {"notes": ["The plasma frequency is 2.05 eV along a, 1.22 along b and 0.38 along c, with a root mean square of 1.39. On their own k-mesh, these sums have 0.40 states per eV and atom at the Fermi level.", "The resistivity times λ is 21.1 × 10⁻¹⁶ Ω m² along a, 51.5 along b and 431 along c, with a harmonic mean of 43.4."]}, "run_times": {"this_property": ["r²SCAN single point with band energies, 16 runs (56 atoms, 132 k-points, spin-polarised): from 3.0 min (bands at 34 k-points) to 8.3 min (bands at 130 k-points) on 16 vCPUs (AMD EPYC), summing to 83 min.", "BoltzTraP2, band interpolation and Boltzmann transport, 4 runs (56 atoms): from 4 s (42 bands, 160 irreducible k-points) to 6 s (42 bands, 390 irreducible k-points) on 4 vCPUs, summing to 21 s.", "Together these used 22 vCPU-hours."]}}